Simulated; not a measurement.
{"formula": "SnSi23", "space_group": "Pm-3n", "property": "band gap", "method": {"name": "HSE06, without phonons or spin–orbit coupling", "program": "dft", "known_error": "In our tests HSE06 closed several narrow gaps, of up to 0.3 eV, and an optical one of 0.75 eV. A zero can also be false where the real crystal has a lower symmetry."}, "notes": ["The remaining notes are on the crystal's structure and ground state.", "r²SCAN puts grey tin, the reference for Sn, about 0.1 eV per atom too far below white tin, the metal (against the real difference in Mehl et al., arXiv:2010.07168). So a metal's formation energy can be about 0.1 eV too high for each Sn atom, as our fit to measured intermetallics also finds, with a wide scatter. That changes its energy above the hull only where elemental Sn is a competing phase."], "values": {"band_gap_eV": 0.0, "band_gap_with_spin_orbit_eV": null}, "structure": {"cell": {"a": 10.201}, "sites": [["Sn", "2a", 0, 0, 0], ["Si", "6c", 0.25, 0, 0.5], ["Si", "16i", 0.1831, 0.1831, 0.1831], ["Si", "24k", 0, 0.3085, 0.1171]], "relaxed_in": "r²SCAN", "starting_structure": "a calculated one from the Alexandria database"}, "ground_state": {"method": "r²SCAN", "program": "dft", "energy_above_hull_meV_per_atom": 150, "band_gap_eV": 0.0, "band_gap_with_spin_orbit_eV": 0.0, "magnetic_order": "none"}, "notes_on_the_results": {"notes": ["HSE06 with spin–orbit coupling wasn't run, since so plain a metal would have no gap with it either.", "The remaining notes are on the crystal's structure and ground state.", "The ground state's Fermi level lies about 0.6 eV above a gap of about 0.5 eV, with 4 electrons between them for every 48 atoms."]}, "run_times": {"this_property": ["HSE06 single point with band energies (48 atoms, 3×3×3 k-mesh, bands at 6 k-points): 68 s on 32 vCPUs (AMD EPYC)."]}}